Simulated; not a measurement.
{"formula": "Ca2Ir3O8", "space_group": "C2/m", "property": "orbital make-up of the electronic states", "method": {"name": "r²SCAN, with Löwdin's projections of the states", "program": "our DFT code", "known_error": "In our tests on 61 crystals, our DFT code and VASP agreed within 0.05 eV on a centre and 1 point on a share nine times in ten, but another choice of orbitals often changes a share by 10 to 60% of itself, and typically moves a centre by 0.1 eV, or by 0.3 for an early metal's d and 0.7 for a metal's p."}, "notes": ["Our DFT code projects the states on free atoms' orbitals, made orthogonal by Löwdin's method, and our own script averages over energy, so counts and shares are approximate.", "A shell's centre is the mean energy of the middle 80% of its filled states, over all its element's atoms, and its marks are the means around their 10% and 90% points. Its count includes its share of the bonds, so a formally empty shell has one too.", "What a shell has below the lowest energy that is counted, as in the 2s bands of N, O and F, is left out, so its count can be short.", "Energies are from the valence-band top, and states are counted down to −12 eV. A shell may have gaps between its marks, so its centre is a mean and needn't be a level. Weight in a distant band can pull a mark far out, and the centre too.", "The shares of the highest filled and the lowest empty state are means over any states that are degenerate with them. Those within 0.3 eV can differ, since a flatter band nearby can outweigh that state.", "The rest of the states lies in shells that aren't named, such as most elements' outer s, or in no orbital, as between the atoms. Most metals' empty p shells aren't projected on, so their neighbours' counts and shares take in part of that weight.", "The empty d shell of Ca is projected on for the shares, and not for the counts.", "The d shell of Ca is wide enough to take in part of the neighbours' states, so its weight in the filled states can be too high.", "These states are calculated without spin–orbit coupling, which would split Ir 5d, and could mix or swap the make-up of the band edges.", "The remaining notes are on the crystal's structure and ground state.", "The ground state's two gaps alone don't show whether spin–orbit coupling has inverted the bands.", "The magnetic orders were compared without spin–orbit coupling, which is strong on Ir, and can change which is lowest.", "r²SCAN can choose the wrong magnetic order, or give one to a crystal that really has none."], "caution": "The crystal's structure or ground state is in some doubt; see the notes after the results.", "structure": {"cell": {"a": 10.878, "b": 6.293, "c": 5.288, "beta": 111.01}, "sites": [["Ca", "4i", 0.2787, 0, 0.8392], ["Ir", "2a", 0, 0, 0], ["Ir", "4h", 0, 0.2556, 0.5], ["O", "4i", 0.0979, 0, 0.4154], ["O", "4i", 0.4003, 0, 0.5577], ["O", "8j", 0.1051, 0.2216, 0.8951]], "relaxed_in": "r²SCAN", "starting_structure": "a calculated one from the Alexandria database"}, "values": {"filled_shells": {"Ir 5d": {"electrons_per_atom": 6.7, "centre_eV": -3.3, "lower_mark_eV": -7.2, "upper_mark_eV": -0.4}, "O 2p": {"electrons_per_atom": 5.0, "centre_eV": -4.59, "lower_mark_eV": -7.1, "upper_mark_eV": -1.6}}, "shares_within_0.3_eV_of_the_valence_band_top_percent": {"Ir 5d": 58, "O 2p": 37, "Ca 3d": 1, "the rest": 3}, "shares_within_0.3_eV_of_the_conduction_band_bottom_percent": {"Ir 5d": 60, "O 2p": 36, "Ca 3d": 2, "the rest": 2}, "shares_of_the_highest_filled_state_percent": {"Ir 5d": 56, "O 2p": 40, "Ca 3d": 1, "the rest": 3}, "shares_of_the_lowest_empty_state_percent": {"Ir 5d": 61, "O 2p": 35, "Ca 3d": 1, "the rest": 3}}, "ground_state": {"method": "r²SCAN", "program": "our DFT code", "energy_above_hull_meV_per_atom": 55, "magnetic_order": "antiferromagnetic"}, "notes_on_the_results": {"notes": ["The remaining notes are on the crystal's structure and ground state.", "In its magnetic order, a distortion strains the crystal by up to 0.6% and shifts atoms by up to 0.02 Å, which is averaged out in the structure that is given.", "Without a U, the gap in r²SCAN of a compound with moments on an open d shell can be several times too narrow."]}, "run_times": {"this_property": ["Our DFT code, r²SCAN single point with density of states, 2 runs (26 atoms, 100 k-points, 567-point k-mesh for the density of states, spin-polarised): 2.9 to 3.8 min each on 16 vCPUs (AMD EPYC).", "Of these, the runs added for the analysis of the shells (methods run: r²SCAN) used 47 vCPU-minutes.", "Of these, the runs added for the analysis of the band edges (methods run: r²SCAN) used 61 vCPU-minutes.", "A calculation may also rest on runs that weren't added for it."]}}